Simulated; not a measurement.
{"formula": "MnGaF5", "space_group": "C2/c", "property": "lattice thermal conductivity", "of": {"temperature_K": 300}, "method": {"name": "the phonons' Boltzmann equation with three-phonon, four-phonon and isotope scattering but none by spins, and wave-like tunnelling between branches, on forces from r²SCAN+U", "program": "The DFT code, phono3py 4.13 and FourPhonon 1.3, with our own scripts for the force constants", "known_error": "In our tests near 300 K, some in PBEsol, crystals that were too anharmonic for this method or had imaginary modes came out at 0.3 to 4 times the measured value."}, "notes": ["The crystal is taken as perfectly ordered, and any mixing of its elements on one kind of site, as in a solid solution, would usually lower the conductivity, and greatly if their masses differ widely.", "The forces are those of the antiferromagnetic state that was calculated, at 0 K. Heat that the spins carry is left out, and so is their scattering of phonons. That scattering would lower the lattice's part, above all where the spins are disordered. In our test at 300 K, MnF₂, MnO and MnTe, and NiO and Fe₂O₃ with a U, came out at 0.7 to 1.4 times their measured conductivities, but Cr₂O₃ at 3.4 times.", "An element's sites are numbered in the order in which the structure lists them.", "Wavevectors q are in the reciprocal axes of the conventional cell.", "The remaining notes are on the crystal's structure and ground state.", "In our tests on five chlorides and bromides, the gap in r²SCAN with a U was up to 1.5 eV too narrow. We have tested no fluoride, whose gap may be several eV too narrow.", "r²SCAN+U can choose the wrong magnetic order, or give one to a crystal that really has none."], "caution": "Some of these results are doubtful; see the notes after them.", "values": {"conductivity_W_per_m_K": null}, "structure": {"cell": {"a": 8.595, "b": 6.227, "c": 7.412, "beta": 115.75}, "sites": [["Mn", "4e", 0, 0.4628, 0.25], ["Ga", "4a", 0, 0, 0], ["F", "4e", 0, 0.086, 0.25], ["F", "8f", 0.0209, 0.2972, 0.9688], ["F", "8f", 0.2374, 0.0337, 0.6266]], "relaxed_in": "r²SCAN+U (U = 1.7 eV on Mn)", "starting_structure": "a calculated one from the Alexandria database"}, "ground_state": {"method": "r²SCAN+U", "program": "dft", "energy_above_hull_meV_per_atom": 10, "magnetic_order": "antiferromagnetic"}, "notes_on_the_results": {"notes": ["The conductivity isn't settled, since at 300 K the calculated widths of its phonons are on average 9.8% of their frequencies, and we trust this perturbation theory only up to 8%. The fitted force constants give no imaginary phonon.", "The solution itself came to 1.67 W/(m K), as a mean over directions. That and the figures below may be far off, and count as no values. In our tests, crystals that were too anharmonic mostly came out at 0.4 to 0.9 times their measured conductivities, but CuI at 4 times. The force constants were fitted to the forces in 100 randomly displaced supercells, with Born charges found by perturbation theory with PBEsol+U, on the crystal as relaxed in that, with a U of 3.9 eV on Mn.", "By direction, the solution came to 2.09 W/(m K) along a, 1.19 along b and 1.68 along c, and its principal values are 1.19, 1.67 and 2.15. The lowest lies along b.", "The heat capacity is 2.74 MJ/(m³ K). In displacements as large as classical thermal motion's, the cubic forces are 18% of the harmonic ones. The strongest bonds set that figure, which says little of a loosely held atom. Over all the modes, most of which carry little heat, the phonons' widths are on average 9.8% of their frequencies. Four-phonon collisions make 29% of the scattering of those that carry the heat.", "Half of the heat is carried by phonons below 92 cm⁻¹, and nine tenths below 348, in a spectrum that reaches 674. Half is carried by free paths of over 1.1 nm, in modes that hold 5.8% of the heat capacity. Half is carried by phonons that are faster than 2.4 km/s, and half by those that live longer than 0.49 ps. These medians follow whichever modes still carry the heat, so more scattering can raise them.", "By frequency, in steps of 50 cm⁻¹ from zero, the shares of the heat are 26, 28, 12, 5, 7, 7, 6, 2, 2 and 2%, with 4% above 500. By branch, counted from the lowest at each wavevector, the first 6 carry 13, 17, 9, 8, 6 and 3%, and the other 36 together 45%.", "These are the 8 modes with the largest shares of the heat on this mesh of 630 wavevectors, each with its number of equivalent wavevectors, its frequency, speed and lifetime, and their joint share: branch 2 at q = (0, 0, 1/7), ×2, 27 cm⁻¹, 6.3 km/s, 3.9 ps, 2.3%; branch 2 at q = (1/5, 0, 0), ×2, 19 cm⁻¹, 2.1 km/s, 28 ps, 2.1%; branch 2 at q = (1/5, 0, −1/7), ×2, 39 cm⁻¹, 4.5 km/s, 5.6 ps, 1.9%; branch 3 at q = (0, 1/9, 0), ×2, 35 cm⁻¹, 5.7 km/s, 3.7 ps, 1.4%; branch 2 at q = (1/5, 0, −2/7), ×2, 33 cm⁻¹, 4.8 km/s, 5.1 ps, 1.3%; branch 1 at q = (0, 2/9, 1/7), ×4, 35 cm⁻¹, 4.9 km/s, 2.7 ps, 1.3%; branch 1 at q = (1/5, 1/9, −2/7), ×4, 35 cm⁻¹, 4.2 km/s, 3.2 ps, 1.2%; branch 1 at q = (0, 1/9, 1/7), ×4, 29 cm⁻¹, 3.4 km/s, 3.7 ps, 1.0%. The modes nearest Γ also stand for the longer waves that the mesh misses, so their shares, and those of the lowest frequencies, depend on the mesh. The four-phonon rates are sampled at random, so the lifetime and share of a mode that is scattered mostly that way can be far off.", "It would be 33% higher without four-phonon scattering, the same with one isotope of each element, and 1% lower by relaxation times, which treat every collision as resisting the flow. Tunnelling between modes gives 45% of it, or 0.75 W/(m K), which is left out of the shares of the heat above. Our own correction for the longest sound waves, which phono3py's mesh samples poorly, gives 4% of the conductivity. In grains of 100 nm, whose walls scatter every phonon, it is 1.63 W/(m K), or 98% as much. That includes 0.75 W/(m K) of tunnelling, which was calculated again with the walls' scattering added to the modes' widths. Of the heat in those grains, tunnelling aside, half is carried below 97 cm⁻¹ and nine tenths below 352, and the lowest three branches carry 36%. With tunnelling, the conductivity within such a grain is 2.01 W/(m K) along a, 1.16 along b and 1.64 along c. Tunnelling isn't calculated again for the mean values without four-phonon scattering and with one isotope of each element, but is held at 0.75 W/(m K).", "By the fitted force constants, the lowest optical mode at Γ is 37 cm⁻¹, with 99% of its kinetic energy on F (53% on F3 and 44% on F2); and the lowest mode of the waves that double the cell, at q = (1/2, 1/2, 0), is 8 cm⁻¹, with 99% of its kinetic energy on F (56% on F3 and 24% on F1). Under 40 cm⁻¹ the fit can be off by tens of cm⁻¹, and can hide a weak instability. A mode can be low because its atoms are heavy, so these shares needn't show which atom is held most loosely.", "At 300 K its phonons are strongly damped. Heat then also shifts their frequencies, which is left out, and can change the value by a third or more.", "In its harmonic spectrum, by frozen waves, a mode at Γ or on the zone's boundary is too soft, beside the calculation's noise, to be sure of its frequency or that it's real.", "The remaining notes are on the crystal's structure and ground state.", "Only estimates put some other structures of this formula higher, so one may still be lower. They rest on stored DFT results in the DFT code's r²SCAN+U+rVV10, shifted by a fit to the scale of the DFT code's r²SCAN+U. Only the shift depends on structures that a learned potential relaxed."]}, "run_times": {"this_property": ["Drawing of randomly displaced supercells: 2 s on 4 vCPUs (AMD EPYC).", "r²SCAN+U single point, 102 runs (spin-polarised): from 9 s (42 atoms, 2×2×2 k-mesh) to 31 s (70 atoms, 12 k-points) on 16 vCPUs, summing to 27 min.", "r²SCAN+U single point, 2 runs (42 atoms, 4 k-points, spin-polarised): 16 to 17 s each on 4 vCPUs (AMD EPYC).", "PBEsol+U single point (14 atoms, 63 k-points, spin-polarised): 15 s on 4 vCPUs (AMD EPYC).", "PBEsol+U single point (14 atoms, 245 k-points, spin-polarised): 14 s on 16 vCPUs (AMD EPYC).", "PBEsol+U relaxation (14 atoms, 63 k-points, spin-polarised, 6 steps): 14 s on 16 vCPUs (AMD EPYC).", "PBEsol+U single point with band energies, 2 runs (14 atoms, 245 k-points, spin-polarised): 16 s (bands at 20 k-points) and 20 s (bands at 106 k-points) on 16 vCPUs (AMD EPYC).", "PBEsol+U DFPT permittivity and Born charges with their ground state (14 atoms, 63 k-points, further k-points of its own for the field's response, spin-polarised): 28 s on 16 vCPUs (AMD EPYC).", "phono3py and FourPhonon, phonon Boltzmann transport with three-phonon scattering and randomly sampled four-phonon processes, after a fit of force constants to given forces (14 atoms, 630 three-phonon q-points): 6.5 min on 16 vCPUs (AMD EPYC).", "Together these used 9.3 vCPU-hours."]}}